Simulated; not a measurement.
{"material": "amorphous Sc₀.₇La₀.₃O₁.₅ on 4H-SiC", "family": "amorphous insulators on GaN and silicon carbide", "design": {"channel": "4H-SiC", "host": "Sc", "guest": "La", "share": 0.3, "nitrogen": 0}, "what": "one periodic stack of amorphous Sc₀.₇La₀.₃O₁.₅ and 4H-SiC(0001), with two interfaces", "formula": "La12Sc28C120H24O72Si120", "method": "Quenched from the melt with the learned potential PET-MAD, and partly relaxed in r²SCAN with the channel's inner planes held. The barriers use this stack's line-up, HSE06 edges for the channel, and dielectric-dependent PBE0 edges for the vibrating glass. The channel is two mirrored halves, whose backs are capped with hydrogen and face each other across a gap.", "check_against_measurements": {"summary": "Barriers for holes were compared with 18 photoemission values from three groups, mostly of simple oxides on GaN. A change of insulator within one group's values was 0.63 eV off, against 1.03 eV for predicting no change, but among the metal oxides alone it was hardly better than predicting no change. Barriers for electrons failed the same check (1.6 eV off, no better than no change), and oxynitrides, the interface's own dipole and the other properties are unchecked.", "properties": {"barrier for holes": {"bar": "missed, with an error in a change of 0.63 eV, where 0.5 was allowed and predicting no change gives 1.03", "least_change_taken_as_resolved": "0.65 eV"}}, "failed": {"barrier for electrons": "an error in a change of 1.63 eV, against a bar of 0.50 and 1.60 for predicting no change"}}, "known_limit": "Against 12 measured cases on GaN and SiC, ten of this method's conduction edges were within about 0.8 eV, as often high as low. MgO's was about 3 eV too low, and that of an oxide of Al and Ti 1.5 eV too high. So a change in the barrier for electrons between insulators was no better than predicting none.", "caveats": ["By our own rule, a cell is partly crystallised if its cations' strongest Bragg peak is over half a perfect crystal's. Glassy ones have 0.15 to 0.4 of it, and some lie between.", "The hybrid's gaps of these glasses can miss those of real films by about 2 eV either way. Silica's is 9.9 eV against a measured 8.9 (Afanas'ev and Stesmans, 2000), and MgO's barriers on GaN are 2.3 eV for holes and 0.1 for electrons, against a measured 1.2 and 2.8 (Supardan and colleagues, 2019)."], "quench_ps": 13.8, "partly_crystallised": false, "strongest_bragg_peak_of_the_cations": 0.284, "barriers_ev": {"electrons": 0.813, "holes": 1.789}, "r2scan_gap_at_one_k_point_ev": 1.314, "largest_force_left_ev_angstrom": 0.165, "structure_from_learned_potential": {"lattice_angstrom": [[9.228, 5.328, 0.0], [-9.228, 5.328, 0.0], [0.0, 0.0, 46.096]], "sites_fractional": [["Si", 0.9962, 0.4974, 0.5952], ["Si", 0.166, 0.8341, 0.5958], ["Si", 0.0007, 0.9979, 0.5944], ["Si", 0.17, 0.3391, 0.5938], ["Si", 0.3352, 0.6714, 0.5947], ["Si", 0.3338, 0.1683, 0.5864], ["Si", 0.4998, 0.5042, 0.5961], ["Si", 0.6664, 0.8327, 0.5943], ["Si", 0.5045, 0.0039, 0.5958], ["Si", 0.666, 0.3348, 0.5954], ["Si", 0.8334, 0.6658, 0.5946], ["Si", 0.8379, 0.1671, 0.5948], ["C", 0.1657, 0.668, 0.582], ["C", 0.334, 0.0, 0.5815], ["C", 0.1657, 0.1669, 0.5805], ["C", 0.336, 0.5049, 0.5809], ["C", 0.5016, 0.837, 0.5808], ["C", 0.4997, 0.3368, 0.5812], ["C", 0.6666, 0.6659, 0.5809], ["C", 0.8353, 0.9992, 0.581], ["C", 0.6695, 0.1688, 0.5817], ["C", 0.8316, 0.4995, 0.5808], ["C", 0.0018, 0.8337, 0.581], ["C", 0.0016, 0.3347, 0.5805], ["Si", 0.1659, 0.6665, 0.5405], ["Si", 0.3333, 0.9989, 0.5394], ["Si", 0.1656, 0.1665, 0.5389], ["Si", 0.3341, 0.5017, 0.5401], ["Si", 0.5006, 0.8341, 0.5401], ["Si", 0.5009, 0.3351, 0.5393], ["Si", 0.6664, 0.6664, 0.5401], ["Si", 0.8333, 0.9995, 0.54], ["Si", 0.6678, 0.167, 0.5405], ["Si", 0.8331, 0.4997, 0.5401], ["Si", 0.9999, 0.8328, 0.54], ["Si", 1.0, 0.334, 0.5399], ["C", 0.1667, 0.5, 0.5263], ["C", 0.3333, 0.8333, 0.5263], ["C", 0.1667, 1.0, 0.5263], ["C", 0.3333, 0.3333, 0.5263], ["C", 0.5, 0.6667, 0.5263], ["C", 0.5, 0.1667, 0.5263], ["C", 0.6667, 0.5, 0.5263], ["C", 0.8333, 0.8333, 0.5263], ["C", 0.6667, 1.0, 0.5263], ["C", 0.8333, 0.3333, 0.5263], ["C", 0.0, 0.6667, 0.5263], ["C", 0.0, 0.1667, 0.5263], ["Si", 0.1667, 0.5, 0.4853], ["Si", 0.3333, 0.8333, 0.4853], ["Si", 0.1667, 1.0, 0.4853], ["Si", 0.3333, 0.3333, 0.4853], ["Si", 0.5, 0.6667, 0.4853], ["Si", 0.5, 0.1667, 0.4853], ["Si", 0.6667, 0.5, 0.4853], ["Si", 0.8333, 0.8333, 0.4853], ["Si", 0.6667, 1.0, 0.4853], ["Si", 0.8333, 0.3333, 0.4853], ["Si", 0.0, 0.6667, 0.4853], ["Si", 0.0, 0.1667, 0.4853], ["C", 0.1667, 0.6667, 0.4716], ["C", 0.3333, 0.0, 0.4716], ["C", 0.1667, 0.1667, 0.4716], ["C", 0.3333, 0.5, 0.4716], ["C", 0.5, 0.8333, 0.4716], ["C", 0.5, 0.3333, 0.4716], ["C", 0.6667, 0.6667, 0.4716], ["C", 0.8333, 0.0, 0.4716], ["C", 0.6667, 0.1667, 0.4716], ["C", 0.8333, 0.5, 0.4716], ["C", 0.0, 0.8333, 0.4716], ["C", 0.0, 0.3333, 0.4716], ["Si", 0.1667, 0.6667, 0.4306], ["Si", 0.3333, 0.0, 0.4306], ["Si", 0.1667, 0.1667, 0.4306], ["Si", 0.3333, 0.5, 0.4306], ["Si", 0.5, 0.8333, 0.4306], ["Si", 0.5, 0.3333, 0.4306], ["Si", 0.6667, 0.6667, 0.4306], ["Si", 0.8333, 0.0, 0.4306], ["Si", 0.6667, 0.1667, 0.4306], ["Si", 0.8333, 0.5, 0.4306], ["Si", 0.0, 0.8333, 0.4306], ["Si", 0.0, 0.3333, 0.4306], ["C", 1.0, 0.5, 0.4171], ["C", 0.1667, 0.8333, 0.4171], ["C", 0.0, 0.0, 0.4171], ["C", 0.1667, 0.3333, 0.4171], ["C", 0.3333, 0.6667, 0.4171], ["C", 0.3333, 0.1667, 0.4171], ["C", 0.5, 0.5, 0.4171], ["C", 0.6667, 0.8333, 0.4171], ["C", 0.5, 1.0, 0.4171], ["C", 0.6667, 0.3333, 0.4171], ["C", 0.8333, 0.6667, 0.4171], ["C", 0.8333, 0.1667, 0.4171], ["Si", 1.0, 0.5, 0.376], ["Si", 0.1667, 0.8333, 0.376], ["Si", 0.0, 0.0, 0.376], ["Si", 0.1667, 0.3333, 0.376], ["Si", 0.3333, 0.6667, 0.376], ["Si", 0.3333, 0.1667, 0.376], ["Si", 0.5, 0.5, 0.376], ["Si", 0.6667, 0.8333, 0.376], ["Si", 0.5, 1.0, 0.376], ["Si", 0.6667, 0.3333, 0.376], ["Si", 0.8333, 0.6667, 0.376], ["Si", 0.8333, 0.1667, 0.376], ["C", 0.1667, 0.6667, 0.3623], ["C", 0.3333, 0.0, 0.3623], ["C", 0.1667, 0.1667, 0.3623], ["C", 0.3333, 0.5, 0.3623], ["C", 0.5, 0.8333, 0.3623], ["C", 0.5, 0.3333, 0.3623], ["C", 0.6667, 0.6667, 0.3623], ["C", 0.8333, 0.0, 0.3623], ["C", 0.6667, 0.1667, 0.3623], ["C", 0.8333, 0.5, 0.3623], ["C", 0.0, 0.8333, 0.3623], ["C", 0.0, 0.3333, 0.3623], ["H", 0.1667, 0.6667, 0.3391], ["H", 0.3333, 0.0, 0.3391], ["H", 0.1667, 0.1667, 0.3391], ["H", 0.3333, 0.5, 0.3391], ["H", 0.5, 0.8333, 0.3391], ["H", 0.5, 0.3333, 0.3391], ["H", 0.6667, 0.6667, 0.3391], ["H", 0.8333, 0.0, 0.3391], ["H", 0.6667, 0.1667, 0.3391], ["H", 0.8333, 0.5, 0.3391], ["H", 0.0, 0.8333, 0.3391], ["H", 0.0, 0.3333, 0.3391], ["Si", 0.0003, 0.5035, 0.0012], ["Si", 0.1669, 0.8414, 0.0002], ["Si", 0.9982, 0.0005, 0.9982], ["Si", 0.1685, 0.3355, 0.9997], ["Si", 0.3315, 0.6684, 0.9996], ["Si", 0.3393, 0.1722, 0.0002], ["Si", 0.5007, 0.5045, 0.0005], ["Si", 0.665, 0.8354, 0.9991], ["Si", 0.5019, 0.0031, 0.9996], ["Si", 0.6695, 0.3344, 0.0002], ["Si", 0.834, 0.6681, 0.9993], ["Si", 0.8329, 0.1683, 0.0001], ["C", 0.1671, 0.6717, 0.0132], ["C", 0.3358, 0.0037, 0.0134], ["C", 0.1673, 0.1677, 0.0124], ["C", 0.3329, 0.5026, 0.0134], ["C", 0.4984, 0.8342, 0.0131], ["C", 0.504, 0.3386, 0.0137], ["C", 0.6677, 0.6701, 0.0132], ["C", 0.833, 0.0013, 0.0127], ["C", 0.6672, 0.1679, 0.0139], ["C", 0.8337, 0.5017, 0.0136], ["C", 0.999, 0.836, 0.0134], ["C", 0.0013, 0.3353, 0.0134], ["Si", 0.1669, 0.6678, 0.0546], ["Si", 0.3338, 0.0006, 0.0546], ["Si", 0.1664, 0.1665, 0.0541], ["Si", 0.3332, 0.5005, 0.0546], ["Si", 0.4997, 0.8334, 0.0544], ["Si", 0.5008, 0.3343, 0.0547], ["Si", 0.667, 0.6675, 0.0544], ["Si", 0.8333, 0.9999, 0.0542], ["Si", 0.6666, 0.1667, 0.0548], ["Si", 0.8332, 0.5003, 0.0547], ["Si", 0.9996, 0.834, 0.0544], ["Si", 0.0002, 0.3334, 0.0546], ["C", 0.1667, 0.5, 0.0682], ["C", 0.3333, 0.8333, 0.0682], ["C", 0.1667, 1.0, 0.0682], ["C", 0.3333, 0.3333, 0.0682], ["C", 0.5, 0.6667, 0.0682], ["C", 0.5, 0.1667, 0.0682], ["C", 0.6667, 0.5, 0.0682], ["C", 0.8333, 0.8333, 0.0682], ["C", 0.6667, 1.0, 0.0682], ["C", 0.8333, 0.3333, 0.0682], ["C", 0.0, 0.6667, 0.0682], ["C", 0.0, 0.1667, 0.0682], ["Si", 0.1667, 0.5, 0.1092], ["Si", 0.3333, 0.8333, 0.1092], ["Si", 0.1667, 1.0, 0.1092], ["Si", 0.3333, 0.3333, 0.1092], ["Si", 0.5, 0.6667, 0.1092], ["Si", 0.5, 0.1667, 0.1092], ["Si", 0.6667, 0.5, 0.1092], ["Si", 0.8333, 0.8333, 0.1092], ["Si", 0.6667, 1.0, 0.1092], ["Si", 0.8333, 0.3333, 0.1092], ["Si", 0.0, 0.6667, 0.1092], ["Si", 0.0, 0.1667, 0.1092], ["C", 0.1667, 0.6667, 0.1229], ["C", 0.3333, 0.0, 0.1229], ["C", 0.1667, 0.1667, 0.1229], ["C", 0.3333, 0.5, 0.1229], ["C", 0.5, 0.8333, 0.1229], ["C", 0.5, 0.3333, 0.1229], ["C", 0.6667, 0.6667, 0.1229], ["C", 0.8333, 0.0, 0.1229], ["C", 0.6667, 0.1667, 0.1229], ["C", 0.8333, 0.5, 0.1229], ["C", 0.0, 0.8333, 0.1229], ["C", 0.0, 0.3333, 0.1229], ["Si", 0.1667, 0.6667, 0.1639], ["Si", 0.3333, 0.0, 0.1639], ["Si", 0.1667, 0.1667, 0.1639], ["Si", 0.3333, 0.5, 0.1639], ["Si", 0.5, 0.8333, 0.1639], ["Si", 0.5, 0.3333, 0.1639], ["Si", 0.6667, 0.6667, 0.1639], ["Si", 0.8333, 0.0, 0.1639], ["Si", 0.6667, 0.1667, 0.1639], ["Si", 0.8333, 0.5, 0.1639], ["Si", 0.0, 0.8333, 0.1639], ["Si", 0.0, 0.3333, 0.1639], ["C", 1.0, 0.5, 0.1774], ["C", 0.1667, 0.8333, 0.1774], ["C", 0.0, 0.0, 0.1774], ["C", 0.1667, 0.3333, 0.1774], ["C", 0.3333, 0.6667, 0.1774], ["C", 0.3333, 0.1667, 0.1774], ["C", 0.5, 0.5, 0.1774], ["C", 0.6667, 0.8333, 0.1774], ["C", 0.5, 1.0, 0.1774], ["C", 0.6667, 0.3333, 0.1774], ["C", 0.8333, 0.6667, 0.1774], ["C", 0.8333, 0.1667, 0.1774], ["Si", 1.0, 0.5, 0.2185], ["Si", 0.1667, 0.8333, 0.2185], ["Si", 0.0, 0.0, 0.2185], ["Si", 0.1667, 0.3333, 0.2185], ["Si", 0.3333, 0.6667, 0.2185], ["Si", 0.3333, 0.1667, 0.2185], ["Si", 0.5, 0.5, 0.2185], ["Si", 0.6667, 0.8333, 0.2185], ["Si", 0.5, 1.0, 0.2185], ["Si", 0.6667, 0.3333, 0.2185], ["Si", 0.8333, 0.6667, 0.2185], ["Si", 0.8333, 0.1667, 0.2185], ["C", 0.1667, 0.6667, 0.2322], ["C", 0.3333, 0.0, 0.2322], ["C", 0.1667, 0.1667, 0.2322], ["C", 0.3333, 0.5, 0.2322], ["C", 0.5, 0.8333, 0.2322], ["C", 0.5, 0.3333, 0.2322], ["C", 0.6667, 0.6667, 0.2322], ["C", 0.8333, 0.0, 0.2322], ["C", 0.6667, 0.1667, 0.2322], ["C", 0.8333, 0.5, 0.2322], ["C", 0.0, 0.8333, 0.2322], ["C", 0.0, 0.3333, 0.2322], ["H", 0.1667, 0.6667, 0.2554], ["H", 0.3333, 0.0, 0.2554], ["H", 0.1667, 0.1667, 0.2554], ["H", 0.3333, 0.5, 0.2554], ["H", 0.5, 0.8333, 0.2554], ["H", 0.5, 0.3333, 0.2554], ["H", 0.6667, 0.6667, 0.2554], ["H", 0.8333, 0.0, 0.2554], ["H", 0.6667, 0.1667, 0.2554], ["H", 0.8333, 0.5, 0.2554], ["H", 0.0, 0.8333, 0.2554], ["H", 0.0, 0.3333, 0.2554], ["O", 0.0018, 0.304, 0.6828], ["O", 0.0112, 0.3539, 0.7369], ["La", 0.0591, 0.8991, 0.8512], ["Sc", 0.553, 0.3727, 0.7602], ["O", 0.3674, 0.1895, 0.7821], ["La", 0.3576, 0.3465, 0.8161], ["O", 0.4932, 0.5031, 0.9646], ["Sc", 0.7233, 0.6112, 0.8225], ["O", 0.9861, 0.0993, 0.7562], ["O", 0.8896, 0.3452, 0.853], ["O", 0.8455, 0.5055, 0.6872], ["Sc", 0.9407, 0.1594, 0.7172], ["O", 0.5001, 0.6772, 0.9138], ["O", 0.8537, 0.1659, 0.6298], ["O", 0.5987, 0.428, 0.848], ["O", 0.9902, 0.9343, 0.8957], ["O", 0.6646, 0.822, 0.6295], ["O", 0.1654, 0.668, 0.6828], ["O", 0.517, 0.4646, 0.7276], ["Sc", 0.3249, 0.7717, 0.8201], ["O", 0.5192, 0.9824, 0.8173], ["O", 0.5735, 0.5233, 0.7901], ["O", 0.323, 0.6657, 0.9631], ["O", 0.7764, 0.4859, 0.7554], ["O", 0.8345, 0.1795, 0.9645], ["La", 0.4418, 0.358, 0.6793], ["O", 0.3137, 0.8216, 0.9141], ["La", 0.0868, 0.952, 0.7732], ["Sc", 0.336, 0.4951, 0.9347], ["Sc", 0.6728, 0.1661, 0.935], ["O", 0.3337, 0.3158, 0.9176], ["O", 0.3568, 0.1824, 0.965], ["O", 0.8679, 0.9978, 0.6855], ["La", 0.0801, 0.3186, 0.8659], ["O", 0.0051, 0.5088, 0.9651], ["O", 0.3788, 0.9405, 0.7463], ["O", 0.1736, 0.8435, 0.6321], ["Sc", 0.158, 0.9776, 0.6676], ["Sc", 0.8188, 0.3301, 0.7527], ["O", 0.9131, 0.3456, 0.7901], ["O", 0.3406, 0.5072, 0.6833], ["Sc", 0.0341, 0.1865, 0.6541], ["Sc", 0.1676, 0.4948, 0.7013], ["O", 0.4359, 0.7125, 0.7929], ["La", 0.8033, 0.4604, 0.8861], ["La", 0.4737, 0.0175, 0.8715], ["O", 0.3478, 0.4463, 0.8632], ["O", 0.6658, 0.7409, 0.8417], ["Sc", 0.9997, 0.3481, 0.9424], ["Sc", 0.2068, 0.6786, 0.8807], ["Sc", 0.423, 0.5993, 0.7559], ["Sc", 0.4471, 0.3295, 0.8804], ["Sc", 0.2224, 0.7866, 0.7228], ["Sc", 0.4869, 0.6629, 0.6575], ["Sc", 0.5044, 0.6527, 0.8703], ["Sc", 0.3521, 0.8487, 0.6577], ["La", 0.677, 0.8727, 0.7969], ["O", 0.3097, 0.1408, 0.862], ["Sc", 0.5282, 0.3601, 0.9411], ["O", 0.6147, 0.997, 0.9086], ["La", 0.1797, 0.0513, 0.9302], ["O", 0.1656, 0.4873, 0.9112], ["O", 0.2312, 0.8772, 0.7992], ["O", 0.4173, 0.7682, 0.8607], ["O", 0.5644, 0.2402, 0.6936], ["O", 0.0096, 0.9992, 0.6305], ["O", 0.493, 0.0042, 0.6307], ["O", 0.0267, 0.6529, 0.9038], ["O", 0.3107, 0.9598, 0.6896], ["O", 0.9796, 0.4905, 0.6302], ["O", 0.6495, 0.3351, 0.6299], ["La", 0.8057, 0.6493, 0.7201], ["O", 0.7279, 0.1001, 0.7188], ["O", 0.9776, 0.8076, 0.6792], ["O", 0.0973, 0.2312, 0.8208], ["O", 0.1946, 0.1697, 0.6778], ["O", 0.1601, 0.5606, 0.8395], ["O", 0.2775, 0.6337, 0.7341], ["O", 0.1657, 0.8526, 0.9644], ["O", 0.6692, 0.3264, 0.9643], ["O", 0.5497, 0.2302, 0.9068], ["O", 0.6386, 0.7871, 0.7465], ["O", 0.6651, 0.7074, 0.6836], ["Sc", 0.6661, 0.8776, 0.7073], ["O", 0.346, 0.6877, 0.6302], ["Sc", 0.9867, 0.6378, 0.6586], ["Sc", 0.4911, 0.8403, 0.9364], ["O", 0.1767, 0.3307, 0.6283], ["O", 0.8558, 0.2965, 0.9119], ["O", 0.275, 0.4088, 0.7736], ["O", 0.4968, 0.5078, 0.6314], ["O", 0.5993, 0.1997, 0.7567], ["Sc", 0.0663, 0.2902, 0.7783], ["La", 0.7651, 0.2781, 0.6645], ["La", 0.7753, 0.7666, 0.929], ["O", 0.6383, 0.5169, 0.9089], ["O", 0.8336, 0.6654, 0.9642], ["O", 0.8463, 0.6779, 0.6298], ["O", 0.231, 0.8453, 0.8573], ["O", 0.6558, 0.8344, 0.9635], ["O", 0.9948, 0.995, 0.9625], ["Sc", 0.4327, 0.0432, 0.7845], ["O", 0.8835, 0.8309, 0.8022], ["Sc", 0.1427, 0.6893, 0.9406], ["O", 0.4987, 0.8431, 0.6838], ["Sc", 0.8265, 0.8311, 0.6555], ["Sc", 0.9645, 0.4873, 0.8228], ["Sc", 0.5228, 0.078, 0.7182], ["O", 0.0492, 0.7898, 0.7383], ["O", 0.5142, 0.0068, 0.964], ["O", 0.1696, 0.3435, 0.9636], ["O", 0.9048, 0.6234, 0.8402]]}, "structure_after_r2scan": {"lattice_angstrom": [[9.228, 5.328, 0.0], [-9.228, 5.328, 0.0], [0.0, 0.0, 46.096]], "sites_fractional": [["Si", 0.9948, 0.4953, 0.5952], ["Si", 0.164, 0.8324, 0.5959], ["Si", 0.9986, 0.9956, 0.5944], ["Si", 0.1689, 0.3369, 0.5941], ["Si", 0.3334, 0.6699, 0.5952], ["Si", 0.3327, 0.1666, 0.5866], ["Si", 0.4979, 0.5004, 0.596], ["Si", 0.6634, 0.8303, 0.5944], ["Si", 0.5027, 0.0021, 0.5961], ["Si", 0.6645, 0.3325, 0.5956], ["Si", 0.8317, 0.6639, 0.5946], ["Si", 0.835, 0.1653, 0.5946], ["C", 0.1646, 0.6664, 0.5822], ["C", 0.3326, 0.9985, 0.5816], ["C", 0.1645, 0.1651, 0.5806], ["C", 0.3344, 0.5033, 0.5812], ["C", 0.4995, 0.8351, 0.581], ["C", 0.4987, 0.3346, 0.581], ["C", 0.6649, 0.6641, 0.5811], ["C", 0.8328, 0.9971, 0.5812], ["C", 0.6674, 0.1669, 0.5816], ["C", 0.8304, 0.498, 0.5808], ["C", 0.0001, 0.832, 0.581], ["C", 0.0005, 0.3328, 0.5806], ["Si", 0.1657, 0.6662, 0.5407], ["Si", 0.3331, 0.9988, 0.5394], ["Si", 0.1655, 0.1661, 0.539], ["Si", 0.3338, 0.5016, 0.5403], ["Si", 0.5004, 0.8339, 0.5403], ["Si", 0.5006, 0.3346, 0.5393], ["Si", 0.666, 0.666, 0.5403], ["Si", 0.8328, 0.9989, 0.5402], ["Si", 0.6674, 0.1666, 0.5405], ["Si", 0.8328, 0.4993, 0.5402], ["Si", 0.9997, 0.8325, 0.5401], ["Si", 1.0, 0.3338, 0.5401], ["C", 0.1667, 0.5, 0.5263], ["C", 0.3333, 0.8333, 0.5263], ["C", 0.1667, 1.0, 0.5263], ["C", 0.3333, 0.3333, 0.5263], ["C", 0.5, 0.6667, 0.5263], ["C", 0.5, 0.1667, 0.5263], ["C", 0.6667, 0.5, 0.5263], ["C", 0.8333, 0.8333, 0.5263], ["C", 0.6667, 1.0, 0.5263], ["C", 0.8333, 0.3333, 0.5263], ["C", 0.0, 0.6667, 0.5263], ["C", 0.0, 0.1667, 0.5263], ["Si", 0.1667, 0.5, 0.4853], ["Si", 0.3333, 0.8333, 0.4853], ["Si", 0.1667, 1.0, 0.4853], ["Si", 0.3333, 0.3333, 0.4853], ["Si", 0.5, 0.6667, 0.4853], ["Si", 0.5, 0.1667, 0.4853], ["Si", 0.6667, 0.5, 0.4853], ["Si", 0.8333, 0.8333, 0.4853], ["Si", 0.6667, 1.0, 0.4853], ["Si", 0.8333, 0.3333, 0.4853], ["Si", 0.0, 0.6667, 0.4853], ["Si", 0.0, 0.1667, 0.4853], ["C", 0.1667, 0.6667, 0.4716], ["C", 0.3333, 0.0, 0.4716], ["C", 0.1667, 0.1667, 0.4716], ["C", 0.3333, 0.5, 0.4716], ["C", 0.5, 0.8333, 0.4716], ["C", 0.5, 0.3333, 0.4716], ["C", 0.6667, 0.6667, 0.4716], ["C", 0.8333, 0.0, 0.4716], ["C", 0.6667, 0.1667, 0.4716], ["C", 0.8333, 0.5, 0.4716], ["C", 0.0, 0.8333, 0.4716], ["C", 0.0, 0.3333, 0.4716], ["Si", 0.1667, 0.6667, 0.4306], ["Si", 0.3333, 0.0, 0.4306], ["Si", 0.1667, 0.1667, 0.4306], ["Si", 0.3333, 0.5, 0.4306], ["Si", 0.5, 0.8333, 0.4306], ["Si", 0.5, 0.3333, 0.4306], ["Si", 0.6667, 0.6667, 0.4306], ["Si", 0.8333, 0.0, 0.4306], ["Si", 0.6667, 0.1667, 0.4306], ["Si", 0.8333, 0.5, 0.4306], ["Si", 0.0, 0.8333, 0.4306], ["Si", 0.0, 0.3333, 0.4306], ["C", 1.0, 0.5, 0.4171], ["C", 0.1667, 0.8333, 0.4171], ["C", 0.0, 0.0, 0.4171], ["C", 0.1667, 0.3333, 0.4171], ["C", 0.3333, 0.6667, 0.4171], ["C", 0.3333, 0.1667, 0.4171], ["C", 0.5, 0.5, 0.4171], ["C", 0.6667, 0.8333, 0.4171], ["C", 0.5, 1.0, 0.4171], ["C", 0.6667, 0.3333, 0.4171], ["C", 0.8333, 0.6667, 0.4171], ["C", 0.8333, 0.1667, 0.4171], ["Si", 1.0, 0.5, 0.376], ["Si", 0.1667, 0.8333, 0.376], ["Si", 0.0, 0.0, 0.376], ["Si", 0.1667, 0.3333, 0.376], ["Si", 0.3333, 0.6667, 0.376], ["Si", 0.3333, 0.1667, 0.376], ["Si", 0.5, 0.5, 0.376], ["Si", 0.6667, 0.8333, 0.376], ["Si", 0.5, 1.0, 0.376], ["Si", 0.6667, 0.3333, 0.376], ["Si", 0.8333, 0.6667, 0.376], ["Si", 0.8333, 0.1667, 0.376], ["C", 0.1667, 0.6667, 0.3623], ["C", 0.3333, 0.0, 0.3623], ["C", 0.1667, 0.1667, 0.3623], ["C", 0.3333, 0.5, 0.3623], ["C", 0.5, 0.8333, 0.3623], ["C", 0.5, 0.3333, 0.3623], ["C", 0.6667, 0.6667, 0.3623], ["C", 0.8333, 0.0, 0.3623], ["C", 0.6667, 0.1667, 0.3623], ["C", 0.8333, 0.5, 0.3623], ["C", 0.0, 0.8333, 0.3623], ["C", 0.0, 0.3333, 0.3623], ["H", 0.1667, 0.6667, 0.3391], ["H", 0.3333, 0.0, 0.3391], ["H", 0.1667, 0.1667, 0.3391], ["H", 0.3333, 0.5, 0.3391], ["H", 0.5, 0.8333, 0.3391], ["H", 0.5, 0.3333, 0.3391], ["H", 0.6667, 0.6667, 0.3391], ["H", 0.8333, 0.0, 0.3391], ["H", 0.6667, 0.1667, 0.3391], ["H", 0.8333, 0.5, 0.3391], ["H", 0.0, 0.8333, 0.3391], ["H", 0.0, 0.3333, 0.3391], ["Si", 1.0, 0.5007, 0.001], ["Si", 0.1664, 0.8371, 0.9999], ["Si", 0.9994, 0.9985, 0.998], ["Si", 0.1679, 0.3325, 0.0002], ["Si", 0.331, 0.6655, 1.0], ["Si", 0.3388, 0.1694, 0.0001], ["Si", 0.501, 0.5014, 0.0008], ["Si", 0.6654, 0.8333, 0.9996], ["Si", 0.501, 0.0001, 0.9999], ["Si", 0.6687, 0.3318, 0.0004], ["Si", 0.834, 0.6657, 0.9995], ["Si", 0.8325, 0.1656, 0.0006], ["C", 0.1666, 0.6687, 0.0133], ["C", 0.3347, 0.0008, 0.0134], ["C", 0.1676, 0.1656, 0.0126], ["C", 0.3331, 0.5003, 0.0136], ["C", 0.4982, 0.8319, 0.0134], ["C", 0.5034, 0.3357, 0.014], ["C", 0.6678, 0.6678, 0.0134], ["C", 0.8338, 0.9995, 0.0129], ["C", 0.6667, 0.1655, 0.0141], ["C", 0.8337, 0.4993, 0.0136], ["C", 0.9996, 0.8337, 0.0133], ["C", 0.0009, 0.3333, 0.0136], ["Si", 0.1667, 0.6673, 0.0545], ["Si", 0.3335, 1.0, 0.0544], ["Si", 0.1665, 0.166, 0.054], ["Si", 0.3333, 0.5001, 0.0546], ["Si", 0.4995, 0.8329, 0.0544], ["Si", 0.5007, 0.3338, 0.0547], ["Si", 0.667, 0.667, 0.0543], ["Si", 0.8336, 0.9996, 0.0541], ["Si", 0.6664, 0.1663, 0.0547], ["Si", 0.8332, 0.4998, 0.0546], ["Si", 0.9998, 0.8336, 0.0542], ["Si", 0.0, 0.3331, 0.0546], ["C", 0.1667, 0.5, 0.0682], ["C", 0.3333, 0.8333, 0.0682], ["C", 0.1667, 1.0, 0.0682], ["C", 0.3333, 0.3333, 0.0682], ["C", 0.5, 0.6667, 0.0682], ["C", 0.5, 0.1667, 0.0682], ["C", 0.6667, 0.5, 0.0682], ["C", 0.8333, 0.8333, 0.0682], ["C", 0.6667, 1.0, 0.0682], ["C", 0.8333, 0.3333, 0.0682], ["C", 0.0, 0.6667, 0.0682], ["C", 0.0, 0.1667, 0.0682], ["Si", 0.1667, 0.5, 0.1092], ["Si", 0.3333, 0.8333, 0.1092], ["Si", 0.1667, 1.0, 0.1092], ["Si", 0.3333, 0.3333, 0.1092], ["Si", 0.5, 0.6667, 0.1092], ["Si", 0.5, 0.1667, 0.1092], ["Si", 0.6667, 0.5, 0.1092], ["Si", 0.8333, 0.8333, 0.1092], ["Si", 0.6667, 1.0, 0.1092], ["Si", 0.8333, 0.3333, 0.1092], ["Si", 0.0, 0.6667, 0.1092], ["Si", 0.0, 0.1667, 0.1092], ["C", 0.1667, 0.6667, 0.1229], ["C", 0.3333, 0.0, 0.1229], ["C", 0.1667, 0.1667, 0.1229], ["C", 0.3333, 0.5, 0.1229], ["C", 0.5, 0.8333, 0.1229], ["C", 0.5, 0.3333, 0.1229], ["C", 0.6667, 0.6667, 0.1229], ["C", 0.8333, 0.0, 0.1229], ["C", 0.6667, 0.1667, 0.1229], ["C", 0.8333, 0.5, 0.1229], ["C", 0.0, 0.8333, 0.1229], ["C", 0.0, 0.3333, 0.1229], ["Si", 0.1667, 0.6667, 0.1639], ["Si", 0.3333, 0.0, 0.1639], ["Si", 0.1667, 0.1667, 0.1639], ["Si", 0.3333, 0.5, 0.1639], ["Si", 0.5, 0.8333, 0.1639], ["Si", 0.5, 0.3333, 0.1639], ["Si", 0.6667, 0.6667, 0.1639], ["Si", 0.8333, 0.0, 0.1639], ["Si", 0.6667, 0.1667, 0.1639], ["Si", 0.8333, 0.5, 0.1639], ["Si", 0.0, 0.8333, 0.1639], ["Si", 0.0, 0.3333, 0.1639], ["C", 1.0, 0.5, 0.1774], ["C", 0.1667, 0.8333, 0.1774], ["C", 0.0, 0.0, 0.1774], ["C", 0.1667, 0.3333, 0.1774], ["C", 0.3333, 0.6667, 0.1774], ["C", 0.3333, 0.1667, 0.1774], ["C", 0.5, 0.5, 0.1774], ["C", 0.6667, 0.8333, 0.1774], ["C", 0.5, 1.0, 0.1774], ["C", 0.6667, 0.3333, 0.1774], ["C", 0.8333, 0.6667, 0.1774], ["C", 0.8333, 0.1667, 0.1774], ["Si", 1.0, 0.5, 0.2185], ["Si", 0.1667, 0.8333, 0.2185], ["Si", 0.0, 0.0, 0.2185], ["Si", 0.1667, 0.3333, 0.2185], ["Si", 0.3333, 0.6667, 0.2185], ["Si", 0.3333, 0.1667, 0.2185], ["Si", 0.5, 0.5, 0.2185], ["Si", 0.6667, 0.8333, 0.2185], ["Si", 0.5, 1.0, 0.2185], ["Si", 0.6667, 0.3333, 0.2185], ["Si", 0.8333, 0.6667, 0.2185], ["Si", 0.8333, 0.1667, 0.2185], ["C", 0.1667, 0.6667, 0.2322], ["C", 0.3333, 0.0, 0.2322], ["C", 0.1667, 0.1667, 0.2322], ["C", 0.3333, 0.5, 0.2322], ["C", 0.5, 0.8333, 0.2322], ["C", 0.5, 0.3333, 0.2322], ["C", 0.6667, 0.6667, 0.2322], ["C", 0.8333, 0.0, 0.2322], ["C", 0.6667, 0.1667, 0.2322], ["C", 0.8333, 0.5, 0.2322], ["C", 0.0, 0.8333, 0.2322], ["C", 0.0, 0.3333, 0.2322], ["H", 0.1667, 0.6667, 0.2554], ["H", 0.3333, 0.0, 0.2554], ["H", 0.1667, 0.1667, 0.2554], ["H", 0.3333, 0.5, 0.2554], ["H", 0.5, 0.8333, 0.2554], ["H", 0.5, 0.3333, 0.2554], ["H", 0.6667, 0.6667, 0.2554], ["H", 0.8333, 0.0, 0.2554], ["H", 0.6667, 0.1667, 0.2554], ["H", 0.8333, 0.5, 0.2554], ["H", 0.0, 0.8333, 0.2554], ["H", 0.0, 0.3333, 0.2554], ["O", 0.9931, 0.3013, 0.6817], ["O", 0.0199, 0.3405, 0.7359], ["La", 0.0554, 0.8641, 0.855], ["Sc", 0.5548, 0.3506, 0.7601], ["O", 0.386, 0.1935, 0.7881], ["La", 0.3716, 0.3813, 0.8133], ["O", 0.4944, 0.4981, 0.965], ["Sc", 0.7303, 0.5932, 0.8225], ["O", 0.9937, 0.0817, 0.7542], ["O", 0.8823, 0.3143, 0.8524], ["O", 0.8391, 0.4979, 0.6857], ["Sc", 0.9553, 0.1502, 0.7155], ["O", 0.4981, 0.6671, 0.9156], ["O", 0.8458, 0.1618, 0.6297], ["O", 0.5894, 0.4049, 0.8481], ["O", 0.9805, 0.9197, 0.8974], ["O", 0.6558, 0.8159, 0.6298], ["O", 0.1618, 0.6647, 0.6821], ["O", 0.5129, 0.4503, 0.7278], ["Sc", 0.3218, 0.748, 0.8201], ["O", 0.5149, 0.9501, 0.8166], ["O", 0.5973, 0.5151, 0.7883], ["O", 0.321, 0.6598, 0.9636], ["O", 0.7717, 0.4536, 0.7514], ["O", 0.8335, 0.175, 0.965], ["La", 0.4248, 0.3385, 0.6828], ["O", 0.314, 0.8083, 0.9131], ["La", 0.0862, 0.9319, 0.7748], ["Sc", 0.3342, 0.4869, 0.9362], ["Sc", 0.6707, 0.1594, 0.9359], ["O", 0.3391, 0.3121, 0.9181], ["O", 0.3576, 0.1793, 0.965], ["O", 0.8597, 0.9933, 0.6833], ["La", 0.0733, 0.2882, 0.8645], ["O", 0.0066, 0.5032, 0.9649], ["O", 0.3459, 0.9494, 0.7458], ["O", 0.1696, 0.8414, 0.6321], ["Sc", 0.1416, 0.9718, 0.6672], ["Sc", 0.8134, 0.2958, 0.7507], ["O", 0.91, 0.3166, 0.7886], ["O", 0.3389, 0.5045, 0.6851], ["Sc", 0.0236, 0.1837, 0.653], ["Sc", 0.1582, 0.4889, 0.7009], ["O", 0.4272, 0.6702, 0.7934], ["La", 0.7976, 0.4421, 0.8851], ["La", 0.4671, 0.9888, 0.8732], ["O", 0.3413, 0.4206, 0.8641], ["O", 0.6534, 0.7075, 0.8416], ["Sc", 0.9984, 0.3393, 0.9424], ["Sc", 0.2076, 0.6496, 0.8802], ["Sc", 0.4156, 0.5881, 0.7518], ["Sc", 0.4354, 0.2992, 0.8801], ["Sc", 0.208, 0.7802, 0.7222], ["Sc", 0.4784, 0.6449, 0.6561], ["Sc", 0.5069, 0.6236, 0.8731], ["Sc", 0.3482, 0.8496, 0.6586], ["La", 0.6668, 0.8424, 0.7978], ["O", 0.2915, 0.09, 0.8737], ["Sc", 0.5325, 0.3607, 0.9402], ["O", 0.6156, 0.9876, 0.91], ["La", 0.1867, 0.0433, 0.9295], ["O", 0.1638, 0.4772, 0.912], ["O", 0.2317, 0.8591, 0.7999], ["O", 0.4156, 0.7359, 0.8615], ["O", 0.5567, 0.2273, 0.6966], ["O", 0.0055, 0.996, 0.6306], ["O", 0.4907, 0.001, 0.6311], ["O", 0.027, 0.6437, 0.9014], ["O", 0.2935, 0.9566, 0.6883], ["O", 0.9792, 0.4869, 0.6301], ["O", 0.6462, 0.3293, 0.6301], ["La", 0.7926, 0.6302, 0.7203], ["O", 0.7395, 0.1001, 0.7206], ["O", 0.9676, 0.7997, 0.6797], ["O", 0.109, 0.2249, 0.8189], ["O", 0.1714, 0.1609, 0.6813], ["O", 0.1551, 0.5317, 0.839], ["O", 0.2681, 0.6317, 0.7339], ["O", 0.1666, 0.8428, 0.964], ["O", 0.6674, 0.3226, 0.9646], ["O", 0.5546, 0.226, 0.9074], ["O", 0.6302, 0.7761, 0.7459], ["O", 0.6535, 0.7059, 0.6835], ["Sc", 0.6661, 0.8795, 0.7078], ["O", 0.3434, 0.6851, 0.6309], ["Sc", 0.9815, 0.6327, 0.658], ["Sc", 0.4897, 0.8312, 0.9377], ["O", 0.1762, 0.3265, 0.6286], ["O", 0.8527, 0.2883, 0.9126], ["O", 0.2765, 0.3945, 0.7686], ["O", 0.4918, 0.4978, 0.6315], ["O", 0.5956, 0.1712, 0.7585], ["Sc", 0.0682, 0.27, 0.7762], ["La", 0.7545, 0.2679, 0.6653], ["La", 0.7772, 0.766, 0.9297], ["O", 0.6409, 0.517, 0.9073], ["O", 0.8329, 0.6602, 0.9644], ["O", 0.8423, 0.6746, 0.6298], ["O", 0.2336, 0.8148, 0.8556], ["O", 0.6558, 0.8313, 0.9642], ["O", 0.9992, 0.9937, 0.9625], ["Sc", 0.4302, 0.0323, 0.7861], ["O", 0.888, 0.8143, 0.8059], ["Sc", 0.1393, 0.6801, 0.939], ["O", 0.4947, 0.8741, 0.6903], ["Sc", 0.8169, 0.8241, 0.6556], ["Sc", 0.959, 0.4541, 0.822], ["Sc", 0.5121, 0.0553, 0.7183], ["O", 0.0308, 0.7666, 0.7393], ["O", 0.5114, 0.0004, 0.9643], ["O", 0.1685, 0.3393, 0.9643], ["O", 0.9028, 0.5918, 0.8401]]}, "definitions": "The barrier for holes is the channel's valence edge less the insulator's, and that for electrons is the insulator's conduction edge less the channel's. By our own rule, the glass's valence edge passes over one filled level for every 20 anions, which in oxides usually puts it 0.2 to 0.7 eV under the highest, and with nitrogen can put it further. Its conduction edge passes over up to as many empty levels that are spread over fewer than ten atoms.", "run_times": ["r²SCAN and HSE06 on the channel's crystal (8 atoms): 8 s on 16 vCPUs (Intel Xeon).", "melt, quench and vibrations of the glass with PET-MAD, 6 runs (100 atoms): 1,862 to 2,457 s each on 4 vCPUs (AMD EPYC).", "r²SCAN relaxation of the glass in the DFT code, 6 runs (100 atoms): 125 to 607 s each on 16 vCPUs (AMD EPYC, Intel Xeon).", "levels of the glass in the DFT code, once with HSE06 and twice with dielectric-dependent PBE0, 6 runs (100 atoms): 281 to 528 s each on 16 vCPUs (AMD EPYC).", "melt and quench of the insulator on the channel with PET-MAD, 10 runs (280 atoms): 699 to 2,310 s each on 16 vCPUs (AMD EPYC, Intel Xeon).", "r²SCAN relaxation of the stack in the DFT code, 10 runs (376 atoms): 178 to 380 s each on 16 vCPUs (AMD EPYC, Intel Xeon)."]}